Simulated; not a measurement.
{"formula": "Pd5GeP", "space_group": "P4/mmm", "property": "orbital make-up of the electronic states", "method": {"name": "r²SCAN, with Löwdin's projections of the states", "program": "our DFT code", "known_error": "In our tests on 61 crystals, our DFT code and VASP agreed within 0.05 eV on a centre and 1 point on a share nine times in ten, but another choice of orbitals often changes a share by 10 to 60% of itself, and typically moves a centre by 0.1 eV, or by 0.3 for an early metal's d and 0.7 for a metal's p."}, "notes": ["Our DFT code projects the states on free atoms' orbitals, made orthogonal by Löwdin's method, and our own script averages over energy, so counts and shares are approximate.", "A shell's centre is the mean energy of the middle 80% of its filled states, over all its element's atoms, and its marks are the means around their 10% and 90% points. Its count includes its share of the bonds, so a formally empty shell has one too.", "Energies are from the Fermi level, and states are counted down to −12 eV, or −17 for Ge 4s, Ge 4p and P 3p. A shell may have gaps between its marks, so its centre is a mean and needn't be a level. Weight in a distant band can pull a mark far out, and the centre too.", "Densities of states are of both spins, and are converged to about 5%, except beside narrow peaks and in dips. Those at the Fermi level are averaged over about 0.1 eV, so beside a steep edge they take in its tail.", "The rest of the states lies in shells that aren't named, such as most elements' outer s, or in no orbital, as between the atoms. Most metals' empty p shells aren't projected on, so their neighbours' counts and shares take in part of that weight."], "values": {"filled_shells": {"Pd 4d": {"electrons_per_atom": 9.2, "centre_eV": -3.61, "lower_mark_eV": -5.9, "upper_mark_eV": -1.8}, "Ge 4s": {"electrons_per_atom": 1.5, "centre_eV": -9.06, "lower_mark_eV": -10.6, "upper_mark_eV": -1.8}, "Ge 4p": {"electrons_per_atom": 2.6, "centre_eV": -4.44, "lower_mark_eV": -6.3, "upper_mark_eV": -0.9}, "P 3p": {"electrons_per_atom": 3.5, "centre_eV": -5.71, "lower_mark_eV": -7.3, "upper_mark_eV": -1.6}}, "states_at_the_fermi_level_per_eV_per_atom": 0.41, "mean_states_per_eV_per_atom_in_ranges_from_the_fermi_level": {"−1.5 to 0 eV": 0.39, "−0.3 to 0 eV": 0.31, "0 to 0.3 eV": 0.57, "0 to 1.5 eV": 0.45}, "shares_at_the_fermi_level_percent": {"Pd 4d": 51, "Ge 4p": 23, "P 3p": 10, "Ge 4s": 2, "the rest": 14}, "states_at_the_fermi_level_per_eV_per_atom_of_its_element": {"Pd 4d": 0.29, "Ge 4s": 0.053, "Ge 4p": 0.66, "P 3p": 0.3}}, "structure": {"cell": {"a": 3.899, "c": 6.858}, "sites": [["Pd", "1a", 0, 0, 0], ["Pd", "4i", 0, 0.5, 0.293], ["Ge", "1c", 0.5, 0.5, 0], ["P", "1b", 0, 0, 0.5]], "relaxed_in": "r²SCAN", "starting_structure": "a calculated one from the Alexandria database"}, "ground_state": {"method": "r²SCAN", "program": "our DFT code", "energy_above_hull_meV_per_atom": 58, "magnetic_order": "none"}, "notes_on_the_results": {"notes": ["Within 1.5 eV of the Fermi level the density of states, per eV and atom and averaged over about 0.1 eV, is highest (1.20) at the lower end of that range. Within 1.5 eV of the Fermi level it is lowest (0.095) at −0.65 eV."]}, "run_times": {"this_property": ["Our DFT code, r²SCAN single point with density of states (7 atoms, 405 k-points, 2,890-point k-mesh for the density of states): 38 s on 4 vCPUs (AMD EPYC)."]}}